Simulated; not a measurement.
{"formula": "Ti3AlC2", "space_group": "P6_3/mmc", "property": "sound speeds, the Debye temperature, and rough estimates of the thermal conductivity", "method": {"name": "Christoffel's equation for sound, starting from the crystal as relaxed in SCAN", "program": "VASP 6.6.1", "run_in": "SCAN", "by_quantity": ["Debye temperature, longitudinal speed of sound, transverse speed of sound: SCAN, from the elastic constants"], "in_general": "The elastic constants, from strained cells in the ground state's own method, give the speeds and the Debye temperature. Cahill's model gives the conductivity of a glass, and Slack's formula a rough one for the crystal, with no scattering calculated and the anharmonicity guessed from Poisson's ratio. In our test on 51 measured crystals, with r²SCAN's elastic constants, Slack's was typically off by a factor of 2.6, either way. The ground state's own program gives the stresses. Our own scripts fit the elastic constants to them, and apply the published formulas."}, "values": {"longitudinal_sound_speed_of_a_polycrystal_in_km/s": 9.07, "shear_sound_speed_of_a_polycrystal_in_km/s": 5.68, "Debye_mean_of_the_sound_speeds_in_km/s": 6.24, "highest_sound_speed_in_any_direction_in_km/s": 9.47, "lowest_sound_speed_in_any_direction_in_km/s": 5.45, "acoustic_impedance_of_a_polycrystal_in_MRayl": 38.8, "Debye_temperature_from_the_elastic_constants_in_K": 799, "least_lattice_thermal_conductivity_at_300_K_by_Cahill's_model_in_W/(m_K)": 1.48, "lattice_thermal_conductivity_at_300_K_by_Slack's_formula_in_W/(m_K)": null}, "structure": {"cell": {"a": 3.064, "c": 18.59}, "sites": [["Ti", "2a", 0, 0, 0], ["Ti", "4f", "1/3", "2/3", 0.127], ["Al", "2b", 0, 0, 0.25], ["C", "4f", "1/3", "2/3", 0.5694]], "relaxed_in": "SCAN", "starting_structure": "a calculated one from the Materials Project"}, "notes_on_the_results": {"notes": ["Sound, from the elastic constants by VASP's SCAN: in a polycrystal 9.07 km/s lengthwise and 5.68 in shear, from a bulk modulus of 168 GPa, a shear modulus of 138 GPa and a density of 4.27 g/cm³. Its acoustic impedance is 38.8 MRayl.", "The three waves' speeds in km/s are 9.47, 5.94 and 5.45 along a; 8.56, 5.45 and 5.45 along c. Over all directions they range from 5.45 to 9.47.", "Debye temperature: 799 K, from a mean speed of 6.24 km/s, which is over the single crystal's directions and weights the slowest waves most.", "Cahill's model gives 1.48 W/(m K) at 300 K for the conductivity that its lattice would have as a glass, which is roughly the least that it could have.", "In SCAN it is a metal, whose electrons carry and scatter heat, so Slack's estimate is left out."]}, "run_times": {"this_calculation": ["The learned potential PET-OMat, finite-difference Hessian to precondition DFT's relaxation, 4 runs (12 atoms): 10 to 15 s each on 4 vCPUs (Intel Xeon), summing to 46 s.", "VASP, SCAN relaxation in a fixed cell for the elastic constants, 2 runs (12 atoms, 1,444 k-points, 3 steps): 8.5 to 8.8 min each on 16 vCPUs (AMD EPYC).", "VASP, SCAN relaxation in a fixed cell for the elastic constants, 2 runs (12 atoms, 1,444 k-points): 25 min (5 steps) and 37 min (3 steps) on 32 vCPUs (Intel Xeon).", "Together these used 38 vCPU-hours."]}}